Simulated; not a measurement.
{"formula": "Tl2HgIn2Cl6", "space_group": "P-1", "property": "electric field gradients and quadrupole couplings", "method": {"name": "r²SCAN+rVV10", "program": "dft", "known_error": "These runs use's own PAW data, which differ from the ground state's."}, "notes": ["The gradients are for atoms at rest. Vzz is the tensor's principal value of largest size. A coupling is the size of eQVzz/h, for the isotope's tabulated quadrupole moment Q (Stone, IAEA, INDC(NDS)-0833, 2021). A site's number counts its element's sites in the structure's order.", "Spin–orbit coupling is left out, which can move the gradients at and beside Tl, Hg and In. In our tests it moved some heavy elements' by next to nothing, and Bi's in Bi₂Se₃ by over half.", "We haven't compared a gradient at Tl and Hg with measurement, so the known error doesn't cover it.", "The remaining notes are on the crystal's structure and ground state.", "Without spin–orbit coupling, the gap in r²SCAN+rVV10 of a halide of Tl or Pb is typically about 10% too narrow."], "caution": "Some of these results are doubtful; see the notes after them.", "values": {"sites": {"Tl": {"Vzz_1e21_V_per_m2": -4.43, "asymmetry": 0.54}, "Hg": {"Vzz_1e21_V_per_m2": -5.21, "asymmetry": 0.71, "Vzz_axis": "at 72° to its shortest bond (to Tl)", "isotope": "201Hg", "quadrupole_coupling_size_MHz": 48.7, "highest_NQR_line_MHz": 26.3}, "In": {"Vzz_1e21_V_per_m2": -18.3, "asymmetry": 0.08, "isotope": "115In", "quadrupole_coupling_size_MHz": 342, "highest_NQR_line_MHz": 57.0}, "Cl1": {"Vzz_1e21_V_per_m2": 8.37, "asymmetry": 0.32, "isotope": "35Cl", "quadrupole_coupling_size_MHz": 16.5, "highest_NQR_line_MHz": 8.41}, "Cl2": {"Vzz_1e21_V_per_m2": 13.1, "asymmetry": 0.12, "isotope": "35Cl", "quadrupole_coupling_size_MHz": 25.8, "highest_NQR_line_MHz": 12.9}, "Cl3": {"Vzz_1e21_V_per_m2": -10.4, "asymmetry": 0.86, "isotope": "35Cl", "quadrupole_coupling_size_MHz": 20.5, "highest_NQR_line_MHz": 11.4}}}, "structure": {"cell": {"a": 5.318, "b": 9.551, "c": 7.025, "alpha": 117.12, "beta": 94.52, "gamma": 103.76}, "sites": [["Tl", "2i", 0.203, 0.411, 0.2127], ["Hg", "1a", 0, 0, 0], ["In", "2i", 0.1404, 0.891, 0.4926], ["Cl", "2i", 0.1985, 0.3962, 0.7554], ["Cl", "2i", 0.3395, 0.7515, 0.657], ["Cl", "2i", 0.4143, 0.8408, 0.2107]], "relaxed_in": "r²SCAN+rVV10", "starting_structure": "a calculated one from the Alexandria database"}, "ground_state": {"method": "r²SCAN+rVV10", "program": "dft", "energy_above_hull_meV_per_atom": 42, "magnetic_order": "none"}, "notes_on_the_results": {"notes": ["Where the asymmetry is near 1, Vzz's sign and axis say little.", "The remaining notes are on the crystal's structure and ground state.", "The crystal's relaxation moved far from the starting structure."]}, "run_times": {"this_property": ["r²SCAN+rVV10 single point with electric field gradients (11 atoms, 144 k-points): 34 s on 4 vCPUs (Intel Xeon)."]}}